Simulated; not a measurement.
{"formula": "Rb2RhCl4F2", "space_group": "C2/m", "property": "band gap", "method": {"name": "HSE06, without phonons or spin–orbit coupling", "program": "dft", "known_error": "In our one test on a magnet of a 4d or 5d metal HSE06's gap was about 2 eV wider than the measured one, and in 44 magnetic insulators of 3d metals it missed by 0.7 eV on average."}, "notes": ["The least direct gap is taken within one spin.", "An atomic sphere holds only a third to three quarters of a 4d or 5d ion's spin.", "Coordinates of k are in the reciprocal axes of the conventional cell.", "The remaining notes are on the crystal's structure and ground state.", "r²SCAN+rVV10 can choose the wrong magnetic order, or give one to a crystal that really has none."], "caution": "The crystal's structure or ground state is in some doubt; see the notes after the results.", "structure": {"cell": {"a": 11.46, "b": 6.794, "c": 6.889, "beta": 126.46}, "sites": [["Rb", "4i", 0.2491, 0, 0.7062], ["Rh", "2a", 0, 0, 0], ["Cl", "8j", 0.0277, 0.241, 0.791], ["F", "4i", 0.2049, 0, 0.2514]], "relaxed_in": "r²SCAN+rVV10", "starting_structure": "a calculated one from the Alexandria database"}, "values": {"band_gap_eV": 1.78, "gap_type": "indirect", "valence_top_at": "zone-boundary point k = (0.5, 0.5, −0.5)", "conduction_bottom_at": "zone-boundary point k = (0, 0, 0.5)", "least_direct_gap_eV": 1.84, "least_direct_gap_at": "Γ", "sizes_of_the_largest_moments_within_atomic_spheres_μB": {"Rh": 0.61}}, "ground_state": {"method": "r²SCAN+rVV10", "program": "dft", "energy_above_hull_meV_per_atom": 34, "band_gap_eV": 0.23, "magnetic_order": "ferromagnetic", "kind_of_order_is_decided_in_this_method": false}, "notes_on_the_results": {"notes": ["Both edges belong to the minority spin.", "The remaining notes are on the crystal's structure and ground state.", "The magnetic order is undecided, since the lowest states are too close to rank with confidence.", "The gap depends on the order: in r²SCAN+rVV10 and on the same k-points, another state, with opposed spins and no net moment, has a gap that is 0.12 eV wider.", "The ground state leaves out spin–orbit coupling, which is strong on Rh, and can change or remove the moments, and with them the order and any gap."]}, "run_times": {"this_property": ["HSE06 single point with band energies, 2 runs (9 atoms, 36 k-points, bands at 5 k-points, spin-polarised): 19 to 39 s each on 16 vCPUs."]}}